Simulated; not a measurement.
{"formula": "Co5Pt", "space_group": "Cm", "property": "magnetic moments under pressure", "method": {"name": "r²SCAN, from cells of slightly less and more volume with the shape and atoms relaxed, at 0 K", "program": "dft", "known_error": "In our tests of r²SCAN on three strongly magnetic metals, the net moment's fall with pressure was within 12% of the measured one in two of them, but three times too small in YFe₂, and in 29 crystals whose d ln m/d ln V was 1 or more, another meta-GGA found no magnetic order in half, and typically differed by a factor of two in the rest."}, "notes": ["The values leave out spin–orbit coupling.", "The remaining notes are on the crystal's structure and ground state.", "r²SCAN puts the magnetic metals Cr, Fe and Co too low in energy beside many of their compounds, so one that has been made can seem unstable, most of all where that element is among its competing phases.", "r²SCAN can give a metal moments that are too large, or that the real one lacks, and can choose the wrong order."], "caution": "Some of these results are doubtful; see the notes after them.", "structure": {"cell": {"a": 9.284, "b": 2.608, "c": 5.965, "beta": 105.33}, "sites": [["Co", "2a", 0, 0, 0], ["Co", "2a", 0.0505, 0, 0.5781], ["Co", "2a", 0.3425, 0, 0.6477], ["Co", "2a", 0.3896, 0, 0.2693], ["Co", "2a", 0.6693, 0, 0.3303], ["Pt", "2a", 0.718, 0, 0.9218]], "relaxed_in": "r²SCAN", "starting_structure": "a calculated one from the Alexandria database"}, "values": {"log_moment_slope_with_log_volume": null, "hydrostatic_bulk_modulus_GPa": null}, "ground_state": {"method": "r²SCAN", "program": "dft", "energy_above_hull_meV_per_atom": 66, "magnetic_order": "ferromagnetic"}, "notes_on_the_results": {"notes": ["Under pressure the cell's shape doesn't follow smoothly, so the numbers that follow may be far off, and don't count as results. With 2% less and more volume (steps of 0.02 in ln V), and the shape and atoms relaxed, in the same magnetic order, the pressure changes by +4.81 and −3.89 GPa, which is a bulk modulus of 217 GPa. Each 1% of volume changes a by 0.35%, b by 0.50% and c by 0.17%, and the angles too. The integral of the spin density's size, which is 1.87 μB per atom, changes by −1.16% when squeezed and by +1.25% when stretched, so d ln m/d ln V is 0.60. The net moment changes by −0.117 and +0.151 μB per formula unit.", "Its elastic constants didn't settle whether the structure is mechanically stable, and these results are for it with its symmetry kept.", "The remaining notes are on the crystal's structure and ground state.", "The search of magnetic orders also led to another form, with space group Cm and 11.80 Å³ per atom, which is 11 meV per atom lower.", "Another structure of this formula, one from Alexandria in space group P-62m, lies 20 meV per atom below the crystal."]}, "run_times": {"this_property": ["r²SCAN relaxation in a fixed cell, 9 runs (6 atoms, 1,500 k-points, spin-polarised): from 38 s (4 steps) to 3.5 min (6 steps) on 16 vCPUs, summing to 14 min."]}}